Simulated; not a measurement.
{"formula": "Nb4CuC2S", "space_group": "P-6m2", "property": "Bader charges", "method": {"name": "r²SCAN, with Bader's analysis of the density", "program": "our DFT code", "known_error": "In our tests on over 100 crystals, our DFT code's and VASP's mean charges of an element differed by 0.01 e in the median, and by about 0.3 e at most, in perchlorates, where our DFT code's match a calculation with all the electrons."}, "notes": ["Sites are numbered by element in the order of the structure's list, and are given only where an element's atoms differ by 0.05 e or more.", "A Bader charge is not an oxidation state: in a salt it's usually smaller, and in an alloy it also counts how the atoms share the space.", "Our own script averages the atoms' charges, and gives any maximum of the density on a bond between two like atoms of a non-metal or metalloid to those atoms.", "Electrons between the atoms, as in an electride, count as an atom's unless the density has a maximum there."], "values": {"mean_charges_e": {"Nb": 1.47, "Cu": -0.85, "C": -1.89, "S": -1.26}, "charges_of_unlike_sites_e": {"Nb1": 1.53, "Nb2": 1.41}, "mean_basin_volumes_Å3": {"Nb": 12.8, "Cu": 18.2, "C": 11.5, "S": 17.9}}, "structure": {"cell": {"a": 3.237, "c": 12.152}, "sites": [["Nb", "2g", 0, 0, 0.3549], ["Nb", "2h", "1/3", "2/3", 0.1646], ["Cu", "1a", 0, 0, 0], ["C", "2i", "2/3", "1/3", 0.2545], ["S", "1d", "1/3", "2/3", 0.5]], "relaxed_in": "r²SCAN", "starting_structure": "a calculated one from the Open Quantum Materials Database"}, "ground_state": {"method": "r²SCAN", "program": "our DFT code", "energy_above_hull_meV_per_atom": 94, "magnetic_order": "none"}, "run_times": {"this_property": ["Our DFT code, r²SCAN single point with Bader charges (8 atoms, 900 k-points): 44 s on 4 vCPUs (Intel Xeon)."]}}